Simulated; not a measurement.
{"molecule": "RuO", "what": "How ruthenium monoxide ionises, takes up an electron and breaks into ions, in the gas", "formula": "ORu", "about": "Each species is calculated as one molecule in vacuum, in its lowest form found. Molecules are chosen to fill series, and some have never been made.", "series": ["The ions of MO, in the gas", "The ions of RuOₙ, in the gas", "The ions of Ru(O)Hₙ, in the gas", "The ions of RuOFₙ, in the gas", "The ions of RuOClₙ, in the gas", "The ions of RuOBrₙ, in the gas", "The ions of RuOIₙ, in the gas", "The ions of RuO(OH)ₙ, in the gas", "Ions by the loss of O from MO, in the gas", "Ions by the loss of O from RuOₙ, in the gas", "Ions by the loss of O from Ru(O)Hₙ, in the gas", "Ions by the loss of O from RuOFₙ, in the gas", "Ions by the loss of O from RuOClₙ, in the gas", "Ions by the loss of O from RuOBrₙ, in the gas", "Ions by the loss of O from RuOIₙ, in the gas", "Ions by the loss of O from RuO(OH)ₙ, in the gas"], "method": {"program": "PySCF 2.15.1, with density fitting. Our own code converges most of its orbitals, by direct minimisation, moves the atoms, and does some of its sums in a faster order.", "structures": "Relaxed in ωB97X-D3(BJ) and def2-TZVP (def2-SVP on C and H past 12 atoms), with core potentials beyond Kr, and with diffuse s and p functions for an anion. Differences of its forces gave the harmonic vibrations. Hirshfeld's charges and spins rest on spherical, spin-restricted Hartree–Fock atoms in their ground configurations, with fractional fillings.", "search": "A neutral's shapes, conformers and spins were searched with the learned potential OrbMol-v2, and then with DFT. Each ion was relaxed in its likely spins, first in def2-SVP, from the neutral's structure, from forms that the potential proposed and, with up to 8 atoms, from stretched and bent ones. It's the lowest form that any start reached, even if its bonds changed. Other isomers weren't searched for, and may lie lower.", "energies": "Differences of single points on those structures, with all electrons and scalar relativity (X2C), in x2c-TZVPPall with diffuse s, p and d functions (on H, x2c-TZVPall with a diffuse s). Each electronic state is the lowest found in ωB97X-D3(BJ), and the other methods start from it. Open shells are unrestricted, and so is a singlet where that was found to lower it. The main method is ωB97M-V, whose VV10 term is added after convergence, and B2GP-PLYP is a double hybrid. Each species has the spin that is lowest in ωB97M-V, unless all three other functionals put another lower. PBE0, and r²SCAN more so, tend to spread a hole or an extra electron too widely, which makes such ions too stable. An anion counts only if it holds its electron, in ωB97M-V and at its own structure, since the energy of one that doesn't depends on the basis.", "CCSD(T)": "On BHandHLYP's determinant of the same state, in x2c-QZVPPall with diffuse s to f functions (on H, x2c-TZVPPall with diffuse s and p). The empty orbitals are cut to the natural ones with fillings over about 10⁻⁴, and MP2 adds the rest. The valence is correlated, with the outer core of groups 1 to 12 and the filled d shell of groups 13 and 14. It isn't extrapolated to a complete basis.", "shared_terms": "Every method's value includes the same spin–orbit shift, from two-component X2C with Boettger's screening, in a split-valence basis, with 30% exact and 70% non-collinear Slater exchange, whose spin part is scaled where a transition metal's spin would otherwise change. In tests that scaling itself lowered a state by up to 0.14 eV (2% of an ionisation energy), and which states had it isn't recorded. The shift can also miss much of a degenerate level's lowering, which matters most in small radicals of heavy metals. Adiabatic values and thresholds are for 0 K, with the same unscaled zero-point energies. Vertical ones have none. An affinity is positive where the anion lies below the neutral.", "neutrals_whose_search_was_refined_in_PBE0-D3(BJ)_in_dft": ["RuO"]}, "checks_against_measurements": ["On 24 measured vertical ionisation energies of transition metals' compounds (d⁰ and d¹⁰ halides and oxides, metallocenes and two carbonyls), ωB97M-V is off by a mean of 0.22 eV (2.3%), which passes the limit of 5% that was set beforehand, as do its trends. Its mean signed error is -0.7%, and its largest is 0.64 eV. Its differences between related molecules are 32% off, and 27 of the 30 that are clearly not zero have the right sign. The other methods' mean errors are PBE0-D3(BJ) 3.5% on 24, r²SCAN-D4 4.2% on 24, B2GP-PLYP-D3(BJ) 4.2% on 24, CCSD(T) 1.6% on 16.", "On 23 measured adiabatic ionisation energies of transition metals' compounds (small oxides, carbonyls, Cp compounds and three monofluorides), ωB97M-V is off by a mean of 0.22 eV (2.9%), which passes the limit of 5% that was set beforehand, as do its trends. It had no case like this one, so this counts as unchecked.", "On 36 measured adiabatic electron affinities of transition metals' compounds (mostly oxides and carbonyls, with only two halides), ωB97M-V is off by a mean of 0.20 eV (9.8%), which passes the limit of 12% that was set beforehand, as do its trends. It had no case like this one, so this counts as unchecked.", "On 14 measured vertical detachment energies (two thirds of them of metal halides' closed-shell anions), ωB97M-V is off by a mean of 0.13 eV (2.7%), but that is too few to judge. It gave no value for 1 more. Its mean signed error is -2.0%, and its largest is 0.22 eV. Its differences between related molecules are 17% off, and 5 of the 5 that are clearly not zero have the right sign. The other methods' mean errors are PBE0-D3(BJ) 11.1% on 14, r²SCAN-D4 15.0% on 14, B2GP-PLYP-D3(BJ) 5.4% on 14, CCSD(T) 1.2% on 14.", "On 16 measured thresholds of dissociative ionisation (of halomethanes, three hydrides and three carbonyls), ωB97M-V is off by a mean of 0.25 eV (2.1%), which passes the limit of 3% that was set beforehand, as do its trends. It had no case like this one, so this counts as unchecked.", "Vertical affinities and the other thresholds have no check of their own."], "check_of_the_search": "120 of these molecules, of up to 25 atoms, were drawn at random and calculated again from other starts, with twice the search. Of 63 main-group ones, 59 kept their ionisation energies and adiabatic affinity within 0.05 eV (about 0.5% of an ionisation energy), and in 1 a value changed by over 0.2 eV or only one search found the ion. Of 57 with a transition metal, 54 kept their ionisation energies and adiabatic affinity within 0.05 eV (about 0.5% of an ionisation energy), and in none a value changed by over 0.2 eV or only one search found the ion.", "check_in_a_second_code": "Psi4 1.11 repeated ωB97M-V's single points for 56 small molecules drawn at random, from its own first guess and with no search for the electronic state. Of 99 adiabatic ionisation energies and affinities, 88 agree within 0.02 eV (about 0.2% of an ionisation energy, or 1% of an affinity), and 9 differ by over 0.1 eV. In 8 of those Psi4's total energies are the higher, as they would be if it stopped in a higher state. The median difference is 0.3 meV. ", "doubts": ["One determinant may give only part of the spin–orbit lowering of the free Ru, so thresholds that produce it may be too high.", "One determinant may give only part of the spin–orbit lowering of the free Ru⁺, so thresholds that produce it may be too high.", "One determinant may give only part of the spin–orbit lowering of the free Ru⁻, so thresholds that produce it may be too high.", "Some of these results are doubtful; see the notes after them."], "ionisation": {"vertical_ionisation_energy": {"eV": {"ωB97M-V": 8.41, "PBE0-D3(BJ)": 8.65, "r²SCAN-D4": 8.79, "B2GP-PLYP-D3(BJ)": 8.48, "CCSD(T)": 8.56}, "agreement": "They agree on its sign, and span 0.38 eV (5% of ωB97M-V's).", "of_which_eV": {"spin–orbit": -0.03}}, "adiabatic_ionisation_energy": {"eV": {"ωB97M-V": 8.33, "PBE0-D3(BJ)": 8.81, "r²SCAN-D4": 9.14, "B2GP-PLYP-D3(BJ)": 8.44, "CCSD(T)": 8.53}, "agreement": "They agree on its sign, and span 0.81 eV (10% of ωB97M-V's).", "of_which_eV": {"zero-point": 0.01, "spin–orbit": -0.07}}, "the_ion's_relaxation_from_the_neutral's_structure_in_ωB97M-V_eV": -0.05, "the_orbital_that_is_emptied_in_ωB97M-V": {"percent_on": {"Ru 5s": 50, "Ru 4d": 28, "O 2p": 15, "beyond the free atoms' filled and partly filled shells": 6}, "rms_radius_Å": 1.6, "without_that_electron_it_is_a": "quartet"}}, "attachment": {"vertical_electron_affinity": {"eV": {"ωB97M-V": 1.31, "PBE0-D3(BJ)": 1.18, "r²SCAN-D4": 1.25, "B2GP-PLYP-D3(BJ)": 1.17, "CCSD(T)": 1.43}, "agreement": "They agree on its sign, and span 0.26 eV (20% of ωB97M-V's).", "of_which_eV": {"spin–orbit": 0.01}}, "adiabatic_electron_affinity": {"eV": {"ωB97M-V": 1.32, "PBE0-D3(BJ)": 1.18, "r²SCAN-D4": 1.26, "B2GP-PLYP-D3(BJ)": 1.18, "CCSD(T)": 1.45}, "agreement": "They agree on its sign, and span 0.27 eV (20% of ωB97M-V's).", "of_which_eV": {"zero-point": 0.0, "spin–orbit": 0.01}}, "anion's_vertical_detachment_energy": {"eV": {"ωB97M-V": 1.32, "PBE0-D3(BJ)": 1.19, "r²SCAN-D4": 1.26, "B2GP-PLYP-D3(BJ)": 1.17, "CCSD(T)": 1.44}, "agreement": "They agree on its sign, and span 0.27 eV (20% of ωB97M-V's).", "of_which_eV": {"spin–orbit": 0.01}}, "the_ion's_relaxation_from_the_neutral's_structure_in_ωB97M-V_eV": -0.01, "the_extra_electron's_orbital_in_the_relaxed_anion_in_ωB97M-V": {"percent_on": {"Ru 5s": 80, "Ru 4d": 11, "beyond the free atoms' filled and partly filled shells": 6}, "rms_radius_Å": 2.2, "without_that_electron_it_is_a": "quintet"}}, "breaking": {"a_threshold_is": "The least energy that an electron has to bring, for two parts at rest in their lowest forms. An ion can appear later than that, since no barrier or rate of breaking is calculated, and attachment happens only at the molecule's resonances, which aren't calculated either. A negative threshold means that the step gives out energy. To break a bond into neutrals or an ion pair, an electron usually has to excite the molecule first, which can take several eV more than the energy given. Only the breaks that are listed were calculated, and another, such as one within a ligand or the loss of H2 or HX, may need less.", "breaks": [{"parts": [{"species": "Ru", "name": "ruthenium atom", "spins": {"Ru": "quintet", "Ru⁺": "quartet", "Ru⁻": "quartet"}, "in_ωB97M-V_eV": {"adiabatic ionisation energy": 6.88, "adiabatic electron affinity": 0.95}}, {"species": "O", "name": "oxygen atom", "spins": {"O": "triplet", "O⁺": "quartet", "O⁻": "doublet"}, "in_ωB97M-V_eV": {"adiabatic ionisation energy": 13.79, "adiabatic electron affinity": 1.47}}], "thresholds": [{"bond dissociation energy at 0 K": "RuO → Ru + O", "eV": {"ωB97M-V": 4.66, "PBE0-D3(BJ)": 4.67, "r²SCAN-D4": 5.24, "B2GP-PLYP-D3(BJ)": 4.95, "CCSD(T)": 4.84}, "agreement": "They agree on its sign, and span 0.58 eV (12% of ωB97M-V's).", "of_which_eV": {"zero-point": -0.06, "spin–orbit": 0.0}}, {"dissociative ionisation": "e⁻ + RuO → Ru⁺ + O + 2 e⁻", "eV": {"ωB97M-V": 11.54, "PBE0-D3(BJ)": 11.98, "r²SCAN-D4": 12.75, "B2GP-PLYP-D3(BJ)": 12.1, "CCSD(T)": 12.05}, "agreement": "They agree on its sign, and span 1.21 eV (10% of ωB97M-V's).", "of_which_eV": {"zero-point": -0.06, "spin–orbit": -0.15}, "dissociation_energy_of_RuO⁺_into_these_in_ωB97M-V_eV": 3.2}, {"dissociative ionisation": "e⁻ + RuO → Ru + O⁺ + 2 e⁻", "eV": {"ωB97M-V": 18.44, "PBE0-D3(BJ)": 18.5, "r²SCAN-D4": 18.93, "B2GP-PLYP-D3(BJ)": 18.6, "CCSD(T)": 18.34}, "agreement": "They agree on its sign, and span 0.59 eV (3% of ωB97M-V's).", "of_which_eV": {"zero-point": -0.06, "spin–orbit": 0.0}, "dissociation_energy_of_RuO⁺_into_these_in_ωB97M-V_eV": 10.11}, {"dissociative attachment": "e⁻ + RuO → Ru⁻ + O", "eV": {"ωB97M-V": 3.71, "PBE0-D3(BJ)": 3.89, "r²SCAN-D4": 4.4, "B2GP-PLYP-D3(BJ)": 4.09, "CCSD(T)": 3.81}, "agreement": "They agree on its sign, and span 0.69 eV (19% of ωB97M-V's).", "of_which_eV": {"zero-point": -0.06, "spin–orbit": -0.01}, "dissociation_energy_of_RuO⁻_into_these_in_ωB97M-V_eV": 5.03}, {"dissociative attachment": "e⁻ + RuO → Ru + O⁻", "eV": {"ωB97M-V": 3.19, "PBE0-D3(BJ)": 3.3, "r²SCAN-D4": 3.75, "B2GP-PLYP-D3(BJ)": 3.58, "CCSD(T)": 3.45}, "agreement": "They agree on its sign, and span 0.56 eV (18% of ωB97M-V's).", "of_which_eV": {"zero-point": -0.06, "spin–orbit": 0.0}, "dissociation_energy_of_RuO⁻_into_these_in_ωB97M-V_eV": 4.5}, {"ion pair": "e⁻ + RuO → Ru⁺ + O⁻ + e⁻", "eV": {"ωB97M-V": 10.07, "PBE0-D3(BJ)": 10.62, "r²SCAN-D4": 11.26, "B2GP-PLYP-D3(BJ)": 10.73, "CCSD(T)": 10.66}, "agreement": "They agree on its sign, and span 1.19 eV (12% of ωB97M-V's).", "of_which_eV": {"zero-point": -0.06, "spin–orbit": -0.15}}]}], "notes": ["In ωB97M-V the lowest dissociative ionisation here is e⁻ + RuO → Ru⁺ + O + 2 e⁻, at 11.54 eV. It's the lowest in the other methods too.", "In ωB97M-V the lowest dissociative attachment here is e⁻ + RuO → Ru + O⁻, at 3.19 eV. It's the lowest in the other methods too."]}, "structures": [{"species": "RuO", "spin": "quintet", "⟨S²⟩_in_ωB97M-V": 6.01, "spins_relaxed": ["singlet", "triplet", "quintet"], "electronic_energies_of_other_low_spins_over_this_one_eV": {"triplet": {"ωB97M-V": 0.38, "PBE0-D3(BJ)": 0.58, "r²SCAN-D4": 0.67, "B2GP-PLYP-D3(BJ)": 0.61, "note": "This is a mixture of spins (⟨S²⟩ is 2.40 in ωB97M-V), so the pure triplet's gap may differ much."}}, "in_ωB97X-D3(BJ)": {"parts": [{"part": "Ru", "count": 1, "Hirshfeld_charge_e": 0.38, "Hirshfeld_spin": 3.3}, {"part": "O", "count": 1, "distances_Å": {"Ru–O": 1.69}, "Hirshfeld_charge_e": -0.38, "Hirshfeld_spin": 0.7}], "zero_point_energy_eV": 0.058, "harmonic_wavenumbers_cm⁻¹": "937", "atoms_Å": "Ru 0.000 0.000 0.000; O -1.285 0.418 1.015"}}, {"species": "RuO⁺", "spin": "doublet", "⟨S²⟩_in_ωB97M-V": 0.75, "spins_relaxed": ["doublet", "quartet", "sextet"], "electronic_energies_of_other_low_spins_over_this_one_eV": {"quartet": {"ωB97M-V": 0.01, "PBE0-D3(BJ)": -0.22, "r²SCAN-D4": -0.39, "B2GP-PLYP-D3(BJ)": 0.03}}, "starts_relaxed": {"by DFT": 12}, "in_ωB97X-D3(BJ)": {"parts": [{"part": "Ru", "count": 1, "Hirshfeld_charge_e": 1.07, "Hirshfeld_spin": 0.69}, {"part": "O", "count": 1, "distances_Å": {"Ru–O": 1.585}, "Hirshfeld_charge_e": -0.07, "Hirshfeld_spin": 0.31}], "zero_point_energy_eV": 0.069, "harmonic_wavenumbers_cm⁻¹": "1111", "atoms_Å": "Ru 0.000 0.000 0.000; O -1.213 0.375 0.950"}}, {"species": "RuO⁻", "spin": "quartet", "⟨S²⟩_in_ωB97M-V": 3.83, "spins_relaxed": ["doublet", "quartet", "sextet"], "starts_relaxed": {"by DFT": 12}, "in_ωB97X-D3(BJ)": {"parts": [{"part": "Ru", "count": 1, "Hirshfeld_charge_e": -0.48, "Hirshfeld_spin": 2.52}, {"part": "O", "count": 1, "distances_Å": {"Ru–O": 1.705}, "Hirshfeld_charge_e": -0.52, "Hirshfeld_spin": 0.48}], "zero_point_energy_eV": 0.056, "harmonic_wavenumbers_cm⁻¹": "907", "atoms_Å": "Ru 0.000 0.000 0.000; O -1.307 0.450 0.998"}}], "notes_on_the_results": {"doubts": ["ωB97M-V is 0.59 eV from CCSD(T) for e⁻ + RuO → Ru⁺ + O⁻ + e⁻ (and over 0.35 eV for 1 more threshold), so the main value is unsure.", "CCSD(T) is unsure, since its triples move it by 0.78 eV for e⁻ + RuO → Ru⁺ + O + 2 e⁻ (and over 0.6 eV for 3 more thresholds).", "The spin–orbit shift, which is only rough for a transition metal's ions, is 0.15 eV for e⁻ + RuO → Ru⁺ + O⁻ + e⁻ (and over 0.1 eV for 1 more threshold).", "The methods disagree on the spin of RuO⁺: the quartet is lower in PBE0-D3(BJ) and r²SCAN-D4, by up to 0.39 eV. The relaxed RuO⁺ is taken as the doublet in every method.", "In the reference determinant of CCSD(T), RuO⁺ is a mixture of spins (⟨S²⟩ is 1.04, against 0.75 for a pure doublet), which makes CCSD(T) less sure.", "In the reference determinant of B2GP-PLYP-D3(BJ), RuO⁻ is a mixture of spins (⟨S²⟩ is 4.10, against 3.75 for a pure quartet), which makes B2GP-PLYP-D3(BJ) less sure.", "In the reference determinant of B2GP-PLYP-D3(BJ), RuO⁻ at the neutral's structure is a mixture of spins (⟨S²⟩ is 4.07, against 3.75 for a pure quartet), which makes B2GP-PLYP-D3(BJ) less sure.", "In PBE0-D3(BJ) and r²SCAN-D4 the adiabatic ionisation energy is above the vertical one, by up to 0.38 eV in electronic energy, which a method's own lowest structures and states couldn't give. These are single points on ωB97X-D3(BJ)'s, so at least one of the two values is poor there."]}, "run_times": ["ωB97X-D3(BJ) relaxations of a neutral species, with its vibrations, and its single points in four functionals and with spin–orbit coupling, and its ions at that structure, its Hartree–Fock orbitals and its dipole in small fields, in PySCF, 3 runs (1 to 2 atoms): 36 to 368 s each on 4 vCPUs (AMD EPYC).", "CCSD(T) in a quadruple-zeta basis, in PySCF, 3 runs (2 atoms): 57 to 174 s each on 8 vCPUs (AMD EPYC).", "ωB97X-D3(BJ) relaxations of a cation, with its vibrations, and its single points in four functionals and with spin–orbit coupling, in PySCF, 3 runs (1 to 2 atoms): 7 to 230 s each on 4 vCPUs (AMD EPYC).", "ωB97X-D3(BJ) relaxations of an anion, with its vibrations, and its single points in four functionals and with spin–orbit coupling, in PySCF, 3 runs (1 to 2 atoms): 10 to 226 s each on 4 vCPUs (AMD EPYC).", "CCSD(T) in a quadruple-zeta basis, in PySCF, 6 runs (1 atoms): 5 to 47 s each on 4 vCPUs (AMD EPYC)."]}